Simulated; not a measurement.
{"formula": "Sc4ZrGa5", "space_group": "P4/mmm", "property": "magnetic ground state among collinear orders", "method": {"name": "r²SCAN", "program": "dft", "known_error": "On metals with no moment on V to Ni or in an f shell in our tests, it told rightly whether a magnet has a net moment or is an antiferromagnet in 4 of 7, gave moments to 7 of 18 that have no magnetic order, and made weak magnets' moments several times too large. Its competing phases and elements may have used any of our builds. Put on one zero, their energies agreed within 0.13 meV per atom in nine of ten, but about one magnetic run in fifty ended in another state."}, "notes": ["The moments are spins alone, and a site's is that within a sphere whose radius is about 0.4 of its atom's shortest bond.", "A label such as Sc1 counts that element's sites, in the structure's order."], "caution": "Some of these results are doubtful; see the notes after them.", "structure": {"cell": {"a": 3.058, "c": 19.865}, "sites": [["Sc", "2g", 0, 0, 0.2007], ["Sc", "2g", 0, 0, 0.4001], ["Zr", "1a", 0, 0, 0], ["Ga", "1d", 0.5, 0.5, 0.5], ["Ga", "2h", 0.5, 0.5, 0.101], ["Ga", "2h", 0.5, 0.5, 0.3006]], "relaxed_in": "r²SCAN", "starting_structure": "a calculated one from the Alexandria database"}, "values": {"magnetic_order": "antiferromagnetic", "kind_of_order_is_decided_in_this_method": false, "net_moment_μB_per_formula_unit": 0.0, "site_moments_μB": {"Sc1": [0.27, -0.27], "Sc2": [0.26, -0.26]}, "list_of_orders": [{"order": "the ground state's order (spins opposed in all of the Sc2–Sc2 pairs at 3.96 Å, all of the Sc1–Sc2 pairs at 3.96 Å and all of the Sc1–Sc1 pairs at 7.95 Å)", "energy_meV_per_magnetic_atom": -6.3}, {"order": "spins opposed in all of the Sc2–Sc2 pairs at 3.96 Å, all of the Sc1–Sc2 pairs at 3.96 Å and none of the Sc1–Sc1 pairs at 7.95 Å", "energy_meV_per_magnetic_atom": -4.8}, {"order": "spins opposed in none of the Sc2–Sc2 pairs at 3.96 Å, all of the Sc1–Sc2 pairs at 3.96 Å and none of the Sc1–Sc1 pairs at 7.95 Å", "energy_meV_per_magnetic_atom": -4.4}, {"order": "parallel spins", "energy_meV_per_magnetic_atom": 0}]}, "ground_state": {"method": "r²SCAN", "program": "dft", "energy_above_hull_meV_per_atom": 69}, "notes_on_the_results": {"notes": ["By their coarse meshes of k-points, the list's energies can be several meV off.", "The magnetic order is undecided, since the lowest states are too close to rank with confidence. One of them has a net moment of 0.5 μB per formula unit, and the values are for another. Spins are parallel out to 3.06 Å, and opposed in all of the Sc1–Sc2 pairs at 3.96 Å and in all of the Sc2–Sc2 pairs at 3.97 Å. The spins form alternating (001) layers, 4.0 to 8.0 Å apart. DFT often gives a metal weak moments that the real one lacks, so this one's may not be real.", "This is the lowest state found from 27 collinear starts. The list's distances and energies, per Sc, are from rougher runs with fewer k-points, on the structure relaxed from parallel spins. With the two compared states relaxed and with the full k-points, this state lies 5.1 meV per Sc below parallel spins. The list leaves out further states, from −3.9 up."]}}